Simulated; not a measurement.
{"formula": "La2Y3Mg2", "space_group": "Cmmm", "property": "electric field gradients and quadrupole couplings", "method": {"name": "r²SCAN", "program": "dft", "known_error": "In our tests on 74 crystals, none a known magnet or with a U, 83 quadrupole couplings lay typically 10% from the measured ones, but small ones can be far off, and in four salts with nearly degenerate d orbitals Fe's Mössbauer splittings were mostly 1.6 to 3 times too large."}, "notes": ["The gradients are for atoms at rest. Vzz is the tensor's principal value of largest size. A coupling is the size of eQVzz/h, for the isotope's tabulated quadrupole moment Q (Stone, IAEA, INDC(NDS)-0833, 2021). A site's number counts its element's sites in the structure's order.", "The gradients are those of the magnetic state, whose order, uneven filling of the orbitals or slight distortion can give a site a gradient or an asymmetry that the structure's symmetry forbids. Where it makes a site's atoms differ, the largest is given. An NQR line leaves out the hyperfine field of that order, which would split it.", "The remaining notes are on the crystal's structure and ground state.", "r²SCAN can give a metal moments that are too large, or that the real one lacks, and can choose the wrong order."], "caution": "Some of these results are doubtful; see the notes after them.", "values": {"sites": {"La": {"Vzz_1e21_V_per_m2": -8.83, "asymmetry": 1.0, "isotope": "139La", "quadrupole_coupling_size_MHz": 44.0, "highest_NQR_line_MHz": 8.41}, "Y1": {"Vzz_1e21_V_per_m2": 1.47, "asymmetry": 0.37}, "Y2": {"Vzz_1e21_V_per_m2": 2.2, "asymmetry": 0.24}, "Mg": {"Vzz_1e21_V_per_m2": 0.24, "asymmetry": 0.28, "isotope": "25Mg", "quadrupole_coupling_size_MHz": 1.16, "highest_NQR_line_MHz": 0.342}}}, "structure": {"cell": {"a": 3.846, "b": 30.233, "c": 3.81}, "sites": [["La", "4i", 0, 0.2069, 0], ["Y", "2c", 0.5, 0, 0.5], ["Y", "4i", 0, 0.0767, 0], ["Mg", "4j", 0, 0.3633, 0.5]], "relaxed_in": "r²SCAN", "starting_structure": "a calculated one from the Alexandria database"}, "ground_state": {"method": "r²SCAN", "program": "dft", "energy_above_hull_meV_per_atom": 64, "magnetic_order": "antiferromagnetic"}, "notes_on_the_results": {"notes": ["At Y1, Y2 and Mg, a coarser mesh of k-points may change the gradient by up to a quarter, or by 0.04 × 10²¹ V/m² where it is small.", "Where the asymmetry is near 1, Vzz's sign and axis say little."]}, "run_times": {"this_property": ["r²SCAN single point with electric field gradients, 2 runs (7 atoms, spin-polarised): 1.7 min (1,040 k-points) and 3.0 min (1,792 k-points) on 16 vCPUs (AMD EPYC)."]}}